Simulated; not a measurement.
{"formula": "C14H13N3O7", "space_group": "P-1", "property": "band gap", "method": {"name": "HSE06, without phonons or spin–orbit coupling, but for the values that name the coupling", "program": "dft", "known_error": ""}, "notes": ["HSE06's band edges were sought on its k-mesh, at points where the ground state's bands lie at or near their edges, and where its own levels pointed to a narrower gap. So a place that symmetry doesn't fix is usually taken from those bands, and is only rough.", "Coordinates of k are in the reciprocal axes of the conventional cell."], "structure": {"cell": {"a": 6.801, "b": 10.567, "c": 11.16, "alpha": 110.12, "beta": 104.66, "gamma": 103.85}, "sites": [["C", "2i", 0.0119, 0.1929, 0.1843], ["C", "2i", 0.0034, 0.5988, 0.3836], ["C", "2i", 0.038, 0.8899, 0.7406], ["C", "2i", 0.0643, 0.648, 0.198], ["C", "2i", 0.0986, 0.8581, 0.9552], ["C", "2i", 0.1447, 0.4477, 0.8898], ["C", "2i", 0.1395, 0.6722, 0.3354], ["C", "2i", 0.2057, 0.4975, 0.7044], ["C", "2i", 0.2112, 0.0304, 0.8223], ["C", "2i", 0.2593, 0.9939, 0.0268], ["C", "2i", 0.28, 0.52, 0.8409], ["C", "2i", 0.2841, 0.1232, 0.7556], ["C", "2i", 0.3153, 0.0803, 0.9609], ["C", "2i", 0.3687, 0.7699, 0.4289], ["H", "2i", 0.0662, 0.9712, 0.5922], ["H", "2i", 0.0558, 0.7927, 0.0074], ["H", "2i", 0.0609, 0.6179, 0.4905], ["H", "2i", 0.1726, 0.7037, 0.1608], ["H", "2i", 0.203, 0.4658, 0.9962], ["H", "2i", 0.3108, 0.5546, 0.6664], ["H", "2i", 0.3252, 0.2542, 0.5186], ["H", "2i", 0.3887, 0.8031, 0.5364], ["H", "2i", 0.4444, 0.5916, 0.9095], ["H", "2i", 0.4206, 0.8654, 0.4109], ["H", "2i", 0.4426, 0.1858, 0.0188], ["H", "2i", 0.4585, 0.314, 0.6874], ["H", "2i", 0.4626, 0.59, 0.3958], ["O", "2i", 0.059, 0.1512, 0.3861], ["O", "2i", 0.1837, 0.0688, 0.6213], ["O", "2i", 0.242, 0.3855, 0.1767], ["O", "2i", 0.2796, 0.3897, 0.3761], ["O", "2i", 0.3198, 0.9728, 0.2301], ["O", "2i", 0.4305, 0.2415, 0.8193], ["O", "2i", 0.4943, 0.8269, 0.7661], ["N", "2i", 0.1874, 0.3308, 0.2499], ["N", "2i", 0.368, 0.0495, 0.1726], ["N", "2i", 0.477, 0.3077, 0.5966]], "relaxed_in": "r²SCAN+rVV10", "starting_structure": "a measured one from the Crystallography Open Database"}, "values": {"band_gap_eV": 2.99, "gap_type": "indirect, but nearly direct", "valence_top_at": "zone-boundary point k = (0.5, −0.5, 0)", "conduction_bottom_at": "near k = (0.24, 0.1, −0.13)", "least_direct_gap_eV": 3.02, "least_direct_gap_at": "zone-boundary point k = (0.5, −0.5, 0)", "band_gap_with_spin_orbit_eV": 2.99}, "ground_state": {"method": "r²SCAN+rVV10", "program": "dft", "energy_above_hull_meV_per_atom": 366, "band_gap_eV": 2.24, "magnetic_order": "none"}, "notes_on_the_results": {"notes": ["Spin–orbit coupling doesn't change the gap in r²SCAN on this structure, and so is taken not to change HSE06's.", "The remaining notes are on the crystal's structure and ground state.", "Its volume ends 8% smaller than in the measured structure from which it began. The calculation leaves out thermal and zero-point expansion."]}, "run_times": {"this_property": ["HSE06 single point with band energies (74 atoms, 12 k-points, bands at 5 k-points): 34 s on 32 vCPUs (Intel Xeon).", "r²SCAN single point, 2 runs (74 atoms): 6 s (12 k-points) and 50 s (72 k-points) on 16 vCPUs.", "r²SCAN single point with band energies, 3 runs (74 atoms, 12 k-points): from 10 s (bands at 15 k-points) to 36 s (bands at 78 k-points) on 16 vCPUs, summing to 67 s.", "r²SCAN+SOC single point with band energies (74 atoms, 12 k-points, with a search for the band edges over many further k-points): 55 s on 16 vCPUs (Intel Xeon).", "Together these used 66 vCPU-minutes.", "Of these, the runs added for a study of the band edges with spin–orbit coupling (methods run: r²SCAN, r²SCAN+SOC) used 47 vCPU-minutes.", "A calculation may also rest on runs that weren't added for it."]}}